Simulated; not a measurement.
{"formula": "Ba3ZnOs2O9", "space_group": "P6_3/mmc", "property": "magnetic ground state among collinear orders", "method": {"name": "r²SCAN", "program": "dft", "known_error": "On insulators without a U in our tests, it told rightly whether a magnet has a net moment or is an antiferromagnet in 124 of 135, missed measured ordered moments by 0.4 μB on average, and gave an order to 9 of 22 that really have none. Its competing phases and elements may have used any of our builds. Put on one zero, their energies agreed within 0.13 meV per atom in nine of ten, but about one magnetic run in fifty ended in another state."}, "notes": ["The moments are spins alone, and a site's is that within a sphere whose radius is about 0.4 of its atom's shortest bond. That holds only a third to three quarters of a 4d or 5d ion's spin.", "A label such as O2 counts that element's sites, in the structure's order.", "The values with spin–orbit coupling rest on a further run, with no atom moved and the spins started along c. All the others leave it out.", "With spin–orbit coupling a gap in r²SCAN is usually too narrow, so it needn't be nearer the real one than the gap without.", "The magnetic orders were compared without spin–orbit coupling, which is strong on Os, and can change which is lowest."], "caution": "Some of these results are doubtful; see the notes after them.", "values": {"magnetic_order": "antiferromagnetic", "kind_of_order_is_decided_in_this_method": true, "net_moment_μB_per_formula_unit": 0.0, "site_moments_μB": {"Os": [1.04, -1.04], "O2": [0.16, -0.16]}, "with_spin_orbit": {"sizes_of_spin_moments_μB": {"Os": 1.03, "O": {"from": 0.0, "to": 0.16}}}, "without_it_on_the_same_k_points": {"sizes_of_spin_moments_μB": {"Os": 1.04, "O": {"from": 0.0, "to": 0.16}}}, "list_of_orders": [{"order": "the ground state's order (spins opposed in all of the Os–Os pairs at 2.47 Å and 2/3 at 5.63 Å)", "energy_meV_per_magnetic_atom": -35}, {"order": "spins opposed in all of the Os–Os pairs at 2.47 Å and all at 5.63 Å", "energy_meV_per_magnetic_atom": -32}, {"order": "spins opposed in all of the Os–Os pairs at 2.47 Å and 1/3 at 5.63 Å", "energy_meV_per_magnetic_atom": -30}, {"order": "spins opposed in all of the Os–Os pairs at 2.47 Å and none at 5.63 Å", "energy_meV_per_magnetic_atom": -15.9}, {"order": "parallel spins", "energy_meV_per_magnetic_atom": 0}]}, "structure": {"cell": {"a": 5.797, "c": 14.104}, "sites": [["Ba", "2b", 0, 0, 0.25], ["Ba", "4f", "1/3", "2/3", 0.0875], ["Zn", "2a", 0, 0, 0], ["Os", "4f", "1/3", "2/3", 0.6598], ["O", "6h", 0.5089, 0.0178, 0.25], ["O", "12k", 0.1732, 0.3464, 0.5849]], "relaxed_in": "r²SCAN", "starting_structure": "a calculated one from the Open Quantum Materials Database"}, "ground_state": {"method": "r²SCAN", "program": "dft", "energy_above_hull_meV_per_atom": 0}, "notes_on_the_results": {"notes": ["By their coarse meshes of k-points, the list's energies can be several meV off.", "Spins are opposed in all of the Os–Os pairs at 2.54 Å. The spins form alternating (102) layers, 1.2 to 1.4 Å apart.", "This is the lowest state found from 11 collinear starts. The list's distances and energies, per Os, are from rougher runs with fewer k-points, on the structure relaxed from parallel spins. With the two compared states relaxed and with the full k-points, this state lies 53 meV per Os below parallel spins. The list leaves out further states, from −13.9 up.", "The ground state's band edges weren't searched for again with spin–orbit coupling, so its gap with that may be too wide.", "Without a U, the gap in r²SCAN of a compound with moments on an open d shell can be several times too narrow."]}}